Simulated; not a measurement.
{"formula": "CdUO4", "space_group": "R-3m", "property": "electric field gradients and quadrupole couplings", "method": {"name": "r²SCAN", "program": "dft", "known_error": "In our tests on 74 crystals, 83 quadrupole couplings of various elements lay typically 10% from the measured ones, and within 25% four times in five, though small ones can be far off."}, "notes": ["The gradients are for atoms at rest. Vzz is the tensor's principal value of largest size. A coupling is the size of eQVzz/h, for the isotope's tabulated quadrupole moment Q (Stone, IAEA, INDC(NDS)-0833, 2021). A site's number counts its element's sites in the structure's order. The gradients are calculated with harder PAW data than usual, which can change the gradients at elements other than U by about a tenth.", "Spin–orbit coupling is left out, which can move the gradients at and beside U. In our tests it moved some heavy elements' by next to nothing, and Bi's in Bi₂Se₃ by over half.", "The remaining notes are on the crystal's structure and ground state.", "A real form can lie above another if it is made at high pressure or temperature. DFT can also misrank two forms, as r²SCAN puts rutile above anatase, and hcp Co above bcc.", "Where empty 5f levels set the gap, that in r²SCAN can be far narrower than a hybrid functional's, and we haven't tested it against measurement.", "With spin–orbit coupling a gap in r²SCAN is usually too narrow, so it needn't be nearer the real one than the gap without."], "caution": "The crystal's structure or ground state is in some doubt; see the notes after the results.", "structure": {"cell": {"a": 3.851, "c": 17.637}, "sites": [["Cd", "3a", 0, 0, 0], ["U", "3b", 0, 0, 0.5], ["O", "6c", 0, 0, 0.1378], ["O", "6c", 0, 0, 0.3872]], "relaxed_in": "r²SCAN", "starting_structure": "a measured one from the Crystallography Open Database"}, "values": {"sites": {"Cd": {"Vzz_1e21_V_per_m2": -1.17, "asymmetry": 0.0}, "U": {"Vzz_1e21_V_per_m2": 23.7, "asymmetry": 0.0, "Vzz_axis": "along c (towards a neighbouring O)"}, "O1": {"Vzz_1e21_V_per_m2": -1.64, "asymmetry": 0.0, "isotope": "17O", "quadrupole_coupling_size_MHz": 1.01, "highest_NQR_line_MHz": 0.304}, "O2": {"Vzz_1e21_V_per_m2": 1.57, "asymmetry": 0.0, "isotope": "17O", "quadrupole_coupling_size_MHz": 0.969, "highest_NQR_line_MHz": 0.291}}}, "ground_state": {"method": "r²SCAN", "program": "dft", "energy_above_hull_meV_per_atom": 17, "magnetic_order": "none"}, "notes_on_the_results": {"notes": ["The remaining notes are on the crystal's structure and ground state.", "The crystal lies 17 meV per atom above another structure of this formula, a measured one (COD 1539975) in space group Cmmm."]}, "run_times": {"this_property": ["r²SCAN single point with electric field gradients (6 atoms, 500 k-points, 800 eV cutoff): 19 s on 4 vCPUs (AMD EPYC)."]}}